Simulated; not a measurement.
{"formula": "Sc5Co4Zn", "space_group": "P4/mmm", "property": "plasma frequency and Fermi velocity", "method": {"name": "r²SCAN", "program": "The DFT code and BoltzTraP2 26.3.1", "known_error": "In our tests on 28 metals, its plasma frequencies missed the measured ones by 13% in the median and were mostly too high, most of all in the magnets Fe and FeSn, at 1.7 and 2.6 times the measured."}, "notes": ["BoltzTraP2 interpolated the bands from 480 irreducible k-points. The sums over the Fermi surface are at 300 K, without spin–orbit coupling. The plasma frequency is Drude's, unscreened. All electrons are taken to have one mean free path λ, which isn't calculated. Correlations that make electrons heavier are left out.", "These are the figures of the magnetic order that is given, and can change much with that order.", "The remaining notes are on the crystal's structure and ground state.", "r²SCAN puts the magnetic metals Cr, Fe and Co too low in energy beside many of their compounds, so one that has been made can seem unstable, most of all where that element is among its competing phases.", "r²SCAN can give a metal moments that are too large, or that the real one lacks, and can choose the wrong order."], "values": {"plasma_frequency_eV": 3.13, "rms_fermi_velocity_1e5_m_per_s": 3.82, "resistivity_times_mean_free_path_1e-16_ohm_m2": 21.3, "lowest_plasma_frequency_eV": 0.98, "highest_plasma_frequency_eV": 3.77, "resistivity_times_mean_free_path_along_best_axis_1e-16_ohm_m2": 15.0, "resistivity_times_mean_free_path_along_worst_axis_1e-16_ohm_m2": 134}, "structure": {"cell": {"a": 3.167, "c": 16.107}, "sites": [["Sc", "1a", 0, 0, 0], ["Sc", "2g", 0, 0, 0.193], ["Sc", "2g", 0, 0, 0.3856], ["Co", "2h", 0.5, 0.5, 0.0973], ["Co", "2h", 0.5, 0.5, 0.2938], ["Zn", "1d", 0.5, 0.5, 0.5]], "relaxed_in": "r²SCAN", "starting_structure": "a calculated one from the Open Quantum Materials Database"}, "ground_state": {"method": "r²SCAN", "program": "dft", "energy_above_hull_meV_per_atom": 4, "magnetic_order": "antiferromagnetic"}, "notes_on_the_results": {"notes": ["The plasma frequency is 3.77 eV in the ab plane and 0.98 along c, with a root mean square of 3.13. On their own k-mesh, these sums have 0.42 states per eV and atom at the Fermi level.", "The resistivity times λ is 15.0 × 10⁻¹⁶ Ω m² in the ab plane and 134 along c, with a harmonic mean of 21.3."]}, "run_times": {"this_property": ["r²SCAN single point with band energies, 8 runs (20 atoms, 256 k-points, spin-polarised): from 34 s (bands at 42 k-points) to 2.2 min (bands at 320 k-points) on 16 vCPUs (AMD EPYC), summing to 11 min.", "BoltzTraP2, band interpolation and Boltzmann transport, 4 runs (20 atoms): from 9 s (26 bands, 42 irreducible k-points) to 13 s (26 bands, 480 irreducible k-points) on 4 vCPUs (AMD EPYC), summing to 42 s.", "Together these used 3.1 vCPU-hours."]}}